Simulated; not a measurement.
{"formula": "CaNb2O6", "space_group": "Pbcn", "property": "the electronic permittivity and Born charges in a chosen functional, on the same structure", "method": {"name": "the electrons' response, starting from the crystal as relaxed in r²SCAN", "program": "our DFT code", "settings": {"functional": "r2scan"}, "run_in": "r²SCAN", "as_run": ["Our DFT code calculated the response to a field by perturbation theory in r²SCAN, on the structure from r²SCAN."], "by_quantity": ["birefringence: r²SCAN, on the structure from r²SCAN, of the electrons alone, at long wavelengths; in size", "electronic permittivity: r²SCAN, on the structure from r²SCAN", "refractive index: r²SCAN, on the structure from r²SCAN, of the electrons alone, at long wavelengths"], "in_general": "Perturbation theory in the chosen functional, with no U, gives the electrons' response to a uniform field, with local fields and exchange and correlation. The structure and magnetic order stay the ground state's, so a difference between functionals is the electrons' alone. Against about 20 crystals' measurements, the mean permittivity in PBEsol was typically 10% high, in r²SCAN 4% high and in HSE06 2% off, more at narrow gaps. Our DFT code, or in a repeat VASP, gives the permittivity and the Born charges, and our own scripts impose the crystal's symmetry and the charges' sum rule, and take square roots for the indices."}, "notes": ["Our DFT code calculated the response to a field by perturbation theory in r²SCAN, on the structure from r²SCAN."], "values": {"electronic_permittivity_in_r²SCAN": 4.37, "refractive_index_in_r²SCAN": 2.091, "birefringence_in_r²SCAN": 0.122}, "structure": {"cell": {"a": 15.001, "b": 5.784, "c": 5.218}, "sites": [["Ca", "4c", 0, 0.2221, 0.25], ["Nb", "8d", 0.1651, 0.3138, 0.7009], ["O", "8d", 0.0884, 0.0986, 0.5954], ["O", "8d", 0.0997, 0.4304, 0.9916], ["O", "8d", 0.243, 0.3599, 0.3766]], "relaxed_in": "r²SCAN", "starting_structure": "a measured one from the Crystallography Open Database"}, "notes_on_the_results": {"notes": ["Electronic permittivity ε∞, with the ions held: 4.19 along a, 4.22 along b and 4.70 along c, with a mean of 4.37. Well below the gap and above the vibrations, the mean gives a refractive index of 2.091, and the birefringence is 0.122.", "Born charges in e, as means over directions: Ca +2.91 (principal values +2.48, +2.50 and +3.74), Nb +5.66 (principal values +4.56, +5.78 and +6.66), O1 −2.09 (principal values −3.72, −1.46 and −1.09), O2 −2.53 (principal values −4.15, −2.14 and −1.31), O3 −2.50 (principal values −4.48, −2.18 and −0.83)."]}, "run_times": {"this_calculation": ["Our DFT code, r²SCAN single point (36 atoms, 24 k-points): 29 s on 4 vCPUs (AMD EPYC).", "Our DFT code, r²SCAN DFPT permittivity and Born charges with their ground state (36 atoms, 24 k-points, 96-point k-mesh for the field's response in a reduced basis): 5.3 min on 16 vCPUs (AMD EPYC).", "Together these used 86 vCPU-minutes."]}}